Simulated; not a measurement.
{"formula": "La2Pd3Sb", "space_group": "P6_3/mmc", "property": "electric field gradients and quadrupole couplings", "method": {"name": "r²SCAN", "program": "our DFT code", "known_error": "In our tests on 74 crystals, 83 quadrupole couplings of various elements lay typically 10% from the measured ones, and within 25% four times in five, though small ones can be far off."}, "notes": ["The gradients are for atoms at rest. Vzz is the tensor's principal value of largest size. A coupling is the size of eQVzz/h, for the isotope's tabulated quadrupole moment Q (Stone, IAEA, INDC(NDS)-0833, 2021). A site's number counts its element's sites in the structure's order.", "Spin–orbit coupling is left out, which can move the gradients at and beside Sb. In our tests it moved some heavy elements' by next to nothing, and Bi's in Bi₂Se₃ by over half."], "caution": "Some of these results are doubtful; see the notes after them.", "structure": {"cell": {"a": 4.578, "c": 15.978}, "sites": [["La", "4e", 0, 0, 0.1187], ["Pd", "2c", "1/3", "2/3", 0.25], ["Pd", "4f", "1/3", "2/3", 0.5002], ["Sb", "2d", "1/3", "2/3", 0.75]], "relaxed_in": "r²SCAN", "starting_structure": "a calculated one from the Alexandria database"}, "values": {"sites": {"La": {"Vzz_1e21_V_per_m2": -0.96, "asymmetry": 0.0, "isotope": "139La", "quadrupole_coupling_size_MHz": 4.78, "highest_NQR_line_MHz": 1.03}, "Pd1": {"Vzz_1e21_V_per_m2": 15.5, "asymmetry": 0.0, "isotope": "105Pd", "quadrupole_coupling_size_MHz": 247, "highest_NQR_line_MHz": 74.2}, "Pd2": {"Vzz_1e21_V_per_m2": 9.58, "asymmetry": 0.0, "isotope": "105Pd", "quadrupole_coupling_size_MHz": 153, "highest_NQR_line_MHz": 45.9}, "Sb": {"Vzz_1e21_V_per_m2": -5.0, "asymmetry": 0.0, "Vzz_axis": "along c", "isotope": "121Sb", "quadrupole_coupling_size_MHz": 65.6, "highest_NQR_line_MHz": 19.7}}}, "ground_state": {"method": "r²SCAN", "program": "our DFT code", "energy_above_hull_meV_per_atom": 67, "magnetic_order": "none"}, "notes_on_the_results": {"notes": ["By Löwdin's projections, Sb's p orbital along the axis of Vzz holds 1.33 electrons, and the two across it 1.24 each on average. These counts move charge from anions to cations, so they compare only between sites with like neighbours, and to about 0.03 electron. In our tests an imbalance of under 0.2 electron followed the gradient poorly.", "The gradient at Pd1 and Pd2 is what is left of large parts that cancel. In our repeats of gradients over 0.3 × 10²¹ V/m² that passed our other checks, our DFT code's and VASP's sizes differed by over a quarter at 3 of 36 sites of Pd and 12 of 55 of Pt.", "At La, Pd1 and Pd2, a coarser mesh of k-points may change the gradient by up to a quarter, or by 0.04 × 10²¹ V/m² where it is small."]}, "run_times": {"this_property": ["Our DFT code, r²SCAN single point with electric field gradients (12 atoms, 784 k-points): 18 s on 16 vCPUs (Intel Xeon).", "Our DFT code, r²SCAN single point with electric field gradients (12 atoms, 484 k-points): 22 s on 4 vCPUs (AMD EPYC).", "Our DFT code, r²SCAN single point (12 atoms, 484 k-points): 35 s on 4 vCPUs (AMD EPYC).", "Together these used 8.6 vCPU-minutes."]}}